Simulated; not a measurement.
{"material": "amorphous HfO₂", "defect": "interstitial Ti", "method": "These results are calculated by density functional theory, in the hybrid HSE06 unless a key names another functional. The film is modelled by 6 periodic cells, with no surface, which were chosen from 12 for a low energy and a wide gap. First the learned potential PET-MAD-S 1.6 quenched them from the melt at about 70 K/ps, with springs to keep hot anions from pairing. r²SCAN then aged each by keeping whichever of over 100 local disturbances lowered it, and r²SCAN+rVV10 relaxed it to zero stress. Plain r²SCAN then relaxed its atoms once more. Each site is a random hollow of a cell. The film only relaxes about the defect, and isn't melted or annealed with it, so an impurity that was there during growth may be bonded otherwise. The search can move the defect by a bond or more, and to another place at each charge. Our plane-wave PAW DFT code relaxed each charge at fixed volume and spin, first in r²SCAN (500 eV) from distorted starts and from the neighbouring charges' structures, and then in HSE06 (450 eV) from the best of those, at Γ. Spin–orbit coupling and zero-point motion are left out. Charged cells have Kumagai and Oba's correction, and vertical levels that of Gake et al., both in our own code, with the film's dielectric constants from perturbation theory in r²SCAN, at Γ in one to three of its cells. A carrier that is trapped away from the defect gets a point charge of its own, even in a neutral cell. With a distant carrier the correction is rough, and can be off by more than the error stated below.", "known_error": "In our tests, mostly on vacancies, H and main-group guests in oxides and nitrides, a site's thermodynamic level in HSE06 moved by 0.05 eV in VASP at the same structures (root mean square), by 0.2 in a cell four times as large, and by 0.2 with 60% more starts, which moved a mean of six sites by 0.1. Most hardly moved, and a few by 1 eV or more. Those starts moved HSE06's vertical levels by 0.4 eV, and formation energies in both HSE06 and r²SCAN by 0.2, apart from two sites in Si₃N₄. Where we compared them, HSE06's gaps of such cells lay from about 1.5 eV under measured ones (SiO₂ and AlN) to about 1 over (Nb₂O₅), so whether a level near an edge is in a real film's gap isn't settled.", "check_against_measurements": "In HSE06, eleven vertical levels in amorphous oxides were 0.9 eV from measured absorption, photoemission and detrapping energies (root mean square), which misses our bar of 0.6, though an absorption also has the attraction that these leave out. The error in a change was 1.2 eV, against 2.1 for predicting none. HSE06's thermodynamic levels in two silicate glasses failed against redox potentials in melts: under 80% of pairs were in order, and changes were worse than predicting none. A melt compensates each charge and these cells don't, and the errors follow the defect's charge, by about 1 eV for each unit.", "definitions": "A level is the Fermi level at which two relaxed charges are equal in energy, whatever barrier lies between them. A vertical level keeps the atoms of its first charge, and has no attraction between electron and hole. Each method's edges are its own highest filled and lowest empty levels of the same cell with nothing added. They can be tail states, and they and the film's own traps can lie on the miscoordinated atoms that a fast quench leaves. U is the level at which a charge gains an electron less that at which it loses one. It is given only at sites where every carrier is on or beside the defect, and the spin on the Ti changes in both steps with no bond between anions made or broken, so its mean needn't be the difference of the mean levels. A carrier counts as spread if under about half of it lies in a sphere of 15 atoms' volume. So small a cell can't hold a shallow, hydrogen-like state. A state with no unpaired electron is spin-restricted. Each method has its own state of each charge, which is the lowest that it found, except that one with a spread carrier has to be 0.7 eV lower to count, and one with a carrier trapped elsewhere 0.5 eV. Charges that weren't tried can be lower, as the film itself can trap further carriers. A bond is any contact within 0.45 Å of the covalent radii's sum that no third atom bridges at over 80°. But two cations, or two anions, that have two N or O neighbours in common count as bonded only if they share a filled orbital near the gap. Formation energies have the Fermi level at the method's own valence edge, and exchange atoms with ω-Ti. They leave out what the glass itself gained, where undoing the defect shows a gain. If the Ti held all the change, its formal valence would be the charge.", "charges_tried": ["+4", "+3", "+2", "+1", "0"], "sites": 5, "further_sites_left_out_as_their_cells_began_to_crystallise_in_the_search": ["site 2 of 6"], "levels": [{"charges": "+4/+3", "above_valence_edge_in_hse06_ev": {"mean": 2.8, "standard_deviation": 0.3, "sites": 5}, "below_conduction_edge_in_hse06_ev": {"mean": 2.86, "standard_deviation": 0.3, "sites": 5}, "above_valence_edge_by_site_in_hse06_ev": [2.56, 2.91, 3.14, 2.95, 2.42], "above_valence_edge_in_r2scan_ev": {"mean": 2.26, "standard_deviation": 0.34, "sites": 5}}, {"charges": "+3/+2", "above_valence_edge_in_hse06_ev": {"mean": 3.89, "standard_deviation": 0.22, "sites": 5}, "below_conduction_edge_in_hse06_ev": {"mean": 1.77, "standard_deviation": 0.2, "sites": 5}, "above_valence_edge_by_site_in_hse06_ev": [3.64, 4.07, 4.04, 4.02, 3.66], "above_valence_edge_in_r2scan_ev": {"mean": 3.12, "standard_deviation": 0.22, "sites": 5}}, {"charges": "+2/+1", "above_valence_edge_in_hse06_ev": {"mean": 4.46, "standard_deviation": 0.33, "sites": 5}, "below_conduction_edge_in_hse06_ev": {"mean": 1.2, "standard_deviation": 0.26, "sites": 5}, "above_valence_edge_by_site_in_hse06_ev": [4.37, 4.76, 4.21, 4.85, 4.09], "above_valence_edge_in_r2scan_ev": {"mean": 3.55, "standard_deviation": 0.29, "sites": 5}}, {"charges": "+1/0", "above_valence_edge_in_hse06_ev": {"mean": 4.72, "standard_deviation": 0.29, "sites": 5}, "below_conduction_edge_in_hse06_ev": {"mean": 0.93, "standard_deviation": 0.32, "sites": 5}, "above_valence_edge_by_site_in_hse06_ev": [4.67, 4.91, 5.12, 4.47, 4.44], "above_valence_edge_where_all_carriers_are_on_or_beside_the_defect_in_hse06_ev": {"mean": 4.79, "standard_deviation": 0.28, "sites": 4}, "above_valence_edge_in_r2scan_ev": {"mean": 3.86, "standard_deviation": 0.24, "sites": 5}, "notes_on_hse06": ["At 1 of the 5 sites a carrier lies mainly on the film's atoms beyond the defect's first neighbours at charge 0, in a trap that the film has anyway or that the defect made."]}, {"charges": "+2/0", "above_valence_edge_in_hse06_ev": {"mean": 4.59, "standard_deviation": 0.21, "sites": 5}, "below_conduction_edge_in_hse06_ev": {"mean": 1.06, "standard_deviation": 0.18, "sites": 5}, "above_valence_edge_by_site_in_hse06_ev": [4.52, 4.83, 4.66, 4.66, 4.27], "above_valence_edge_where_all_carriers_are_on_or_beside_the_defect_in_hse06_ev": {"mean": 4.67, "standard_deviation": 0.13, "sites": 4}, "above_valence_edge_in_r2scan_ev": {"mean": 3.71, "standard_deviation": 0.18, "sites": 5}, "notes_on_hse06": ["At 1 of the 5 sites a carrier lies mainly on the film's atoms beyond the defect's first neighbours at charge 0, in a trap that the film has anyway or that the defect made."]}], "vertical_levels": [{"from_charge": "+4", "to_charge": "+3", "above_valence_edge_in_hse06_ev": {"mean": 4.07, "standard_deviation": 0.21, "sites": 5}, "below_conduction_edge_in_hse06_ev": {"mean": 1.59, "standard_deviation": 0.27, "sites": 5}, "above_valence_edge_by_site_in_hse06_ev": [3.87, 3.96, 4.42, 4.1, 3.98]}, {"from_charge": "+3", "to_charge": "+4", "above_valence_edge_in_hse06_ev": {"mean": 1.51, "standard_deviation": 0.35, "sites": 5}, "below_conduction_edge_in_hse06_ev": {"mean": 4.15, "standard_deviation": 0.33, "sites": 5}, "above_valence_edge_by_site_in_hse06_ev": [1.2, 1.81, 1.7, 1.77, 1.05]}, {"from_charge": "+3", "to_charge": "+2", "above_valence_edge_in_hse06_ev": {"mean": 4.89, "standard_deviation": 0.23, "sites": 3}, "below_conduction_edge_in_hse06_ev": {"mean": 0.81, "standard_deviation": 0.17, "sites": 3}, "above_valence_edge_by_site_in_hse06_ev": [4.63, 5.03, null, 5.01, null], "notes_on_hse06": ["At 2 of the 5 sites there is no value, as a carrier lay away from the defect, the orbital nearest the gap wasn't the defect's, the changed state wasn't found on it, or a calculation failed. The mean leaves such sites out."]}, {"from_charge": "+2", "to_charge": "+3", "above_valence_edge_in_hse06_ev": {"mean": 2.68, "standard_deviation": 0.25, "sites": 5}, "below_conduction_edge_in_hse06_ev": {"mean": 2.97, "standard_deviation": 0.18, "sites": 5}, "above_valence_edge_by_site_in_hse06_ev": [2.6, 2.88, 2.37, 2.99, 2.55]}, {"from_charge": "+2", "to_charge": "+1", "above_valence_edge_in_hse06_ev": {"mean": 5.32, "standard_deviation": 0.09, "sites": 2}, "below_conduction_edge_in_hse06_ev": {"mean": 0.37, "standard_deviation": 0.0, "sites": 2}, "above_valence_edge_by_site_in_hse06_ev": [5.26, 5.39, null, null, null], "notes_on_hse06": ["At 3 of the 5 sites there is no value, as a carrier lay away from the defect, the orbital nearest the gap wasn't the defect's, the changed state wasn't found on it, or a calculation failed. The mean leaves such sites out."]}, {"from_charge": "+1", "to_charge": "+2", "above_valence_edge_in_hse06_ev": {"mean": 3.49, "standard_deviation": 0.4, "sites": 4}, "below_conduction_edge_in_hse06_ev": {"mean": 2.18, "standard_deviation": 0.32, "sites": 4}, "above_valence_edge_by_site_in_hse06_ev": [3.4, 4.05, 3.1, 3.4, null], "notes_on_hse06": ["At 1 of the 5 sites there is no value, as a carrier lay away from the defect, the orbital nearest the gap wasn't the defect's, the changed state wasn't found on it, or a calculation failed. The mean leaves such sites out."]}, {"from_charge": "+1", "to_charge": "0", "above_valence_edge_in_hse06_ev": {"mean": 5.53, "sites": 1}, "below_conduction_edge_in_hse06_ev": {"mean": 0.11, "sites": 1}, "above_valence_edge_by_site_in_hse06_ev": [5.53, null, null, null, null], "notes_on_hse06": ["At 4 of the 5 sites there is no value, as a carrier lay away from the defect, the orbital nearest the gap wasn't the defect's, the changed state wasn't found on it, or a calculation failed. The mean leaves such sites out."]}, {"from_charge": "0", "to_charge": "+1", "above_valence_edge_in_hse06_ev": {"mean": 4.01, "standard_deviation": 0.55, "sites": 2}, "below_conduction_edge_in_hse06_ev": {"mean": 1.58, "standard_deviation": 0.61, "sites": 2}, "above_valence_edge_by_site_in_hse06_ev": [3.62, null, 4.4, null, null], "notes_on_hse06": ["At 3 of the 5 sites there is no value, as a carrier lay away from the defect, the orbital nearest the gap wasn't the defect's, the changed state wasn't found on it, or a calculation failed. The mean leaves such sites out."]}], "u_by_charge_in_hse06_ev": {"+3": {"mean": 1.09, "standard_deviation": 0.13, "sites": 5}, "+2": {"mean": 0.57, "standard_deviation": 0.27, "sites": 5}, "+1": {"mean": 0.25, "standard_deviation": 0.53, "sites": 4}}, "states_in_hse06": [{"charge": "+4", "sites_where_it_is_the_lowest_of_the_charges_tried_somewhere_in_the_gap": 5, "sites_by_unpaired_electrons": {"0": 5}, "bonds_of_the_added_Ti": {"O": {"mean_number": 5.4, "mean_length_angstrom": 1.95}}, "formation_energy_in_r2scan_ev": {"mean": -10.98, "standard_deviation": 0.81, "sites": 5}}, {"charge": "+3", "sites_by_where_its_carriers_lie": {"on or beside the defect": 5}, "sites_where_it_is_the_lowest_of_the_charges_tried_somewhere_in_the_gap": 5, "sites_by_unpaired_electrons": {"1": 5}, "sites_by_element_with_most_spin": {"Ti": 5}, "spin_on_the_added_Ti_where_the_state_has_unpaired_electrons": {"mean": 0.83, "standard_deviation": 0.06, "sites": 5}, "bonds_of_the_added_Ti": {"O": {"mean_number": 5.4, "mean_length_angstrom": 2.04}}, "formation_energy_in_r2scan_ev": {"mean": -8.72, "standard_deviation": 0.51, "sites": 5}}, {"charge": "+2", "sites_by_where_its_carriers_lie": {"on or beside the defect": 5}, "sites_where_it_is_the_lowest_of_the_charges_tried_somewhere_in_the_gap": 5, "sites_by_unpaired_electrons": {"2": 5}, "sites_by_element_with_most_spin": {"Ti": 5}, "spin_on_the_added_Ti_where_the_state_has_unpaired_electrons": {"mean": 1.43, "standard_deviation": 0.03, "sites": 5}, "bonds_of_the_added_Ti": {"O": {"mean_number": 5.6, "mean_length_angstrom": 2.11}, "Hf": {"mean_number": 0.2, "mean_length_angstrom": 2.69}}, "formation_energy_in_r2scan_ev": {"mean": -5.6, "standard_deviation": 0.34, "sites": 5}}, {"charge": "+1", "sites_by_where_its_carriers_lie": {"on or beside the defect": 5}, "sites_where_it_is_the_lowest_of_the_charges_tried_somewhere_in_the_gap": 4, "sites_by_unpaired_electrons": {"1": 4, "3": 1}, "sites_by_element_with_most_spin": {"Ti": 5}, "spin_on_the_added_Ti_where_the_state_has_unpaired_electrons": {"mean": 1.15, "standard_deviation": 0.45, "sites": 5}, "bonds_of_the_added_Ti": {"O": {"mean_number": 5.6, "mean_length_angstrom": 2.16}, "Hf": {"mean_number": 0.4, "mean_length_angstrom": 2.65}}, "formation_energy_in_r2scan_ev": {"mean": -2.05, "standard_deviation": 0.53, "sites": 5}}, {"charge": "0", "sites_by_where_its_carriers_lie": {"on or beside the defect": 4, "some trapped elsewhere in the film": 1}, "sites_where_it_is_the_lowest_of_the_charges_tried_somewhere_in_the_gap": 5, "sites_by_unpaired_electrons": {"2": 4, "0": 1}, "sites_by_element_with_most_spin": {"Ti": 4}, "the_guests_spin_and_bonds_are_of": "the 4 of these sites with no carrier elsewhere", "spin_on_the_added_Ti_where_the_state_has_unpaired_electrons": {"mean": 1.44, "standard_deviation": 0.1, "sites": 3}, "bonds_of_the_added_Ti": {"O": {"mean_number": 5.8, "mean_length_angstrom": 2.2}, "Hf": {"mean_number": 0.5, "mean_length_angstrom": 2.71}}, "formation_energy_in_r2scan_ev": {"mean": 1.82, "standard_deviation": 0.49, "sites": 5}}], "film": {"cells": 6, "atoms_in_a_cell": {"Hf": 36, "O": 72}, "atoms_of_all_its_cells_by_number_of_bonds_in_r2scan": {"Hf": {"5": 4, "6": 77, "7": 113, "8": 20, "9": 2}, "O": {"2": 9, "3": 265, "4": 152, "5": 6}}, "density_in_r2scan_rvv10_g_per_cm3": 9.64, "static_dielectric_constant_in_r2scan": 19.14, "electronic_dielectric_constant_in_r2scan": 4.52, "gap_in_hse06_ev": 5.62, "gap_in_r2scan_ev": 4.49, "cells_found_to_trap_one_hole_stably_with_nothing_added_in_hse06": "6 of 6", "level_of_that_hole_above_valence_edge_in_hse06_ev": {"mean": 1.0, "standard_deviation": 0.14, "sites": 6}, "cells_found_to_trap_one_electron_stably_with_nothing_added_in_hse06": "5 of 5", "level_of_that_electron_above_valence_edge_in_hse06_ev": {"mean": 5.04, "standard_deviation": 0.13, "sites": 5}}, "run_times": ["a batch of r²SCAN relaxations in our DFT code, 155 runs (108 to 109 atoms): 16 to 1,047 s each on 16 vCPUs (AMD EPYC, Intel Xeon).", "a batch of HSE06 relaxations in our DFT code, 52 runs (108 to 109 atoms): 55 to 2,892 s each on 16 vCPUs (AMD EPYC, Intel Xeon).", "a batch of HSE06 single points in our DFT code, 6 runs (109 atoms): 520 to 959 s each on 16 vCPUs (AMD EPYC)."]}